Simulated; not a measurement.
{"formula": "Ca4AgIn12", "space_group": "Im-3m", "property": "Bader charges", "method": {"name": "r²SCAN, with Bader's analysis of the density", "program": "our DFT code", "known_error": "In our tests on over 100 crystals, our DFT code's and VASP's mean charges of an element differed by 0.01 e in the median, and by about 0.3 e at most, in perchlorates, where our DFT code's match a calculation with all the electrons."}, "notes": ["A Bader charge is not an oxidation state: in a salt it's usually smaller, and in an alloy it also counts how the atoms share the space.", "Our own script averages the atoms' charges, and gives any maximum of the density on a bond between two like atoms of a non-metal or metalloid to those atoms.", "Electrons between the atoms, as in an electride, count as an atom's unless the density has a maximum there."], "structure": {"cell": {"a": 9.565}, "sites": [["Ca", "8c", 0.25, 0.25, 0.25], ["Ag", "2a", 0, 0, 0], ["In", "12d", 0.25, 0, 0.5], ["In", "12e", 0.2913, 0, 0]], "relaxed_in": "r²SCAN", "starting_structure": "a calculated one from the Alexandria database"}, "values": {"mean_charges_e": {"Ca": 1.34, "Ag": -0.57, "In": -0.4}, "mean_basin_volumes_Å3": {"Ca": 15.3, "Ag": 23.4, "In": 29.4}}, "ground_state": {"method": "r²SCAN", "program": "our DFT code", "energy_above_hull_meV_per_atom": 48, "magnetic_order": "none"}, "run_times": {"this_property": ["Our DFT code, r²SCAN single point with Bader charges (17 atoms, 6×6×6 k-mesh): 27 s on 4 vCPUs (AMD EPYC)."]}}